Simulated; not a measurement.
{"material": "amorphous Si₂N₂O", "defect": "Cl in place of N", "method": "These results are calculated by density functional theory, in the hybrid HSE06 unless a key names another functional. The film is modelled by 6 periodic cells, with no surface, which were chosen from 32 for a low energy, a wide gap and few dangling bonds. First the learned potential PET-MAD-S 1.6 quenched 1 from the melt at about 60 K/ps, with springs to keep hot anions from pairing; learned NEP potentials quenched 5 from the melt at about 4 K/ps and a chosen density, with springs against gas molecules, and the learned PET-MAD-S 1.6 annealed those. r²SCAN then aged each by keeping whichever of over 100 local disturbances lowered it, and r²SCAN+rVV10 relaxed it to zero stress. Plain r²SCAN then relaxed its atoms once more. Each site is a random N atom of a cell. The film only relaxes about the defect, and isn't melted or annealed with it, so an impurity that was there during growth may be bonded otherwise. Our plane-wave PAW DFT code relaxed each charge at fixed volume and spin, first in r²SCAN (500 eV) from distorted starts and from the neighbouring charges' structures, and then in HSE06 (450 eV) from the best of those, at the k-point (¼, ¼, ¼), with Γ too for the band edges. Spin–orbit coupling and zero-point motion are left out. Charged cells have Kumagai and Oba's correction, and vertical levels that of Gake et al., both in our own code, with the film's dielectric constants from perturbation theory in r²SCAN, at Γ in one to three of its cells.", "known_error": "In our tests, mostly on vacancies, H and main-group guests in oxides and nitrides, a site's thermodynamic level in HSE06 moved by 0.05 eV in VASP at the same structures (root mean square), by 0.2 in a cell four times as large, and by 0.2 with 60% more starts, which moved a mean of six sites by 0.1. Most hardly moved, and a few by 1 eV or more. Those starts moved HSE06's vertical levels by 0.4 eV, and formation energies in both HSE06 and r²SCAN by 0.2, apart from two sites in Si₃N₄. Where we compared them, HSE06's gaps of such cells lay from about 1.5 eV under measured ones (SiO₂ and AlN) to about 1 over (Nb₂O₅), so whether a level near an edge is in a real film's gap isn't settled.", "check_against_measurements": "We found no measured level of an identified defect in an amorphous nitride. In HSE06, eleven vertical levels in amorphous oxides were 0.9 eV from measured absorption, photoemission and detrapping energies (root mean square), which misses our bar of 0.6, though an absorption also has the attraction that these leave out. The error in a change was 1.2 eV, against 2.1 for predicting none. HSE06's thermodynamic levels in two silicate glasses failed against redox potentials in melts: under 80% of pairs were in order, and changes were worse than predicting none. A melt compensates each charge and these cells don't, and the errors follow the defect's charge, by about 1 eV for each unit.", "warnings": ["Some of these results are doubtful; see the notes after them."], "definitions": "A level is the Fermi level at which two relaxed charges are equal in energy, whatever barrier lies between them. A vertical level keeps the atoms of its first charge, and has no attraction between electron and hole. Each method's edges are its own highest filled and lowest empty levels of the same cell with nothing added. They can be tail states, and they and the film's own traps can lie on the miscoordinated atoms that a fast quench leaves. U is the level at which a charge gains an electron less that at which it loses one. It is given only at sites where every carrier is on or beside the defect, so its mean needn't be the difference of the mean levels. A carrier counts as spread if under about half of it lies in a sphere of 15 atoms' volume. So small a cell can't hold a shallow, hydrogen-like state. A state with no unpaired electron is spin-restricted. Each method has its own state of each charge, which is the lowest that it found, except that one with a spread carrier has to be 0.7 eV lower to count, and one with a carrier trapped elsewhere 0.5 eV. Charges that weren't tried can be lower, as the film itself can trap further carriers. A bond is any contact within 0.45 Å of the covalent radii's sum that no third atom bridges at over 80°. Formation energies have the Fermi level at the method's own valence edge, and exchange atoms with Cl₂ molecules and N₂ molecules. They leave out what the glass itself gained, where undoing the defect shows a gain. An atom's spin or share is that in its Voronoi cell.", "charges_tried": ["+2", "+1", "0", "−1"], "site": "5 of 6", "place_angstrom": [11.46, 5.09, 3.51], "bonds_of_the_N_that_was_there_in_r2scan": "Si at 1.73, Si at 1.75, Si at 1.77 Å", "the_host_cells_atoms_by_number_of_bonds_in_r2scan": {"N": {"2": 1, "3": 41, "4": 2}, "O": {"2": 22}, "Si": {"4": 43, "5": 1}}, "structure_before_relaxing_made_from_the_r2scan_host": {"lattice_angstrom": [[11.337, 0.254, -0.166], [0.25, 10.984, -0.148], [-0.163, -0.148, 10.613]], "positions_angstrom": {"N1": [8.77, 9.13, 2.86], "N2": [8.17, 6.69, 4.06], "N3": [2.21, 6.44, 2.21], "N4": [10.74, 3.15, 1.56], "N5": [10.92, 9.67, 0.27], "N6": [0.51, 2.91, 10.1], "N7": [9.17, 7.46, 9.51], "N8": [9.17, 4.62, 10.14], "N9": [5.64, 9.97, 2.73], "N10": [2.77, 4.83, 10.33], "N11": [8.68, 7.69, 6.68], "N12": [3.48, 1.18, 2.65], "N13": [6.34, 8.63, 5.38], "N14": [10.79, 10.63, 2.88], "N15": [7.32, 0.22, 6.13], "N16": [9.13, 4.55, 5.44], "N17": [8.39, 0.29, 0.86], "N18": [7.36, 4.24, 8.06], "N19": [2.13, 9.41, 2.17], "N20": [6.39, 2.25, 1.66], "N21": [6.63, 4.73, 0.22], "N22": [3.69, 10.61, 0.24], "N23": [2.83, 3.4, 8.26], "N24": [6.66, 5.74, 5.85], "N25": [4.66, 9.15, 8.93], "N26": [-0.02, 8.02, 7.86], "N27": [7.24, 9.33, 8.19], "N28": [7.6, 2.59, 5.81], "N29": [10.2, 1.32, 5.37], "N30": [10.31, 1.21, 9.96], "N31": [4.44, 4.2, 2.03], "N32": [9.78, 2.94, 7.61], "N33": [3.45, 2.3, 0.21], "N34": [5.73, 0.41, 10.11], "N35": [-0.3, 5.66, 1.09], "N36": [4.19, 8.08, 0.94], "N37": [4.15, 10.43, 4.59], "N38": [1.0, 0.55, 1.45], "N39": [5.65, 1.64, 4.31], "N40": [7.08, 4.03, 3.27], "N41": [8.21, 1.09, 3.54], "N42": [3.41, 0.74, 8.56], "N43": [2.04, 3.66, 2.07], "O44": [8.64, 6.83, 1.38], "O45": [0.62, 1.98, 3.82], "O46": [2.84, 9.79, 6.75], "O47": [6.75, 6.8, 8.35], "O48": [4.02, 7.91, 3.65], "O49": [6.67, 9.06, 0.22], "O50": [5.06, 2.29, 6.97], "O51": [0.52, 1.46, 7.72], "O52": [2.27, 8.54, 9.3], "O53": [2.73, 1.44, 6.12], "O54": [5.36, 10.58, 6.89], "O55": [0.43, 7.13, 10.02], "O56": [11.25, 7.84, 2.88], "O57": [0.29, 3.57, 5.98], "O58": [11.05, 6.5, 5.73], "O59": [10.46, 8.98, 5.14], "O60": [1.41, 10.69, 4.75], "O61": [4.72, 5.31, 7.98], "O62": [9.66, 9.9, 8.8], "O63": [2.25, 6.2, 8.05], "O64": [7.69, 2.3, 9.94], "O65": [6.42, 7.59, 2.35], "Si66": [3.5, 2.73, 1.89], "Si67": [10.39, 7.86, 6.36], "Si68": [8.01, 7.57, 2.63], "Si69": [0.58, 3.35, 2.93], "Si70": [7.11, 1.43, 0.35], "Si71": [10.76, 5.04, 5.11], "Si72": [2.3, 3.22, 9.9], "Si73": [8.93, 10.81, 2.35], "Si74": [6.29, 5.47, 7.53], "Si75": [9.74, 10.73, 10.17], "Si76": [7.59, 3.95, 9.79], "Si77": [2.58, -0.01, 1.77], "Si78": [4.69, 0.44, 3.59], "Si79": [3.08, 7.94, 2.29], "Si80": [6.16, 4.05, 1.64], "Si81": [10.33, 8.99, 3.55], "Si82": [6.17, 1.63, 5.98], "Si83": [8.44, 3.68, 6.85], "Si84": [0.15, 1.75, 0.7], "Si85": [1.32, 7.36, 8.69], "Si86": [10.75, 4.36, 0.34], "Si87": [8.49, 1.17, 5.27], "Si88": [0.49, 6.15, 2.53], "Si89": [9.52, 6.41, 0.11], "Si90": [6.78, 9.85, 6.6], "Si91": [10.94, 2.48, 6.42], "Si92": [6.19, 9.74, 9.46], "Si93": [2.82, 10.85, 5.51], "Si94": [10.83, 2.22, 8.73], "Si95": [7.42, 7.27, 5.51], "Si96": [6.92, 2.29, 3.3], "Si97": [4.01, 0.77, 10.15], "Si98": [7.69, 5.04, 4.53], "Si99": [-0.05, 0.58, 4.32], "Si100": [3.54, 8.89, 10.19], "Si101": [3.5, 2.04, 7.45], "Si102": [8.02, 7.8, 8.29], "Si103": [5.09, 9.05, 4.19], "Si104": [0.59, 9.96, 1.65], "Si105": [10.56, 8.5, 9.36], "Si106": [3.0, 5.06, 1.48], "Si107": [4.04, 10.19, 7.76], "Si108": [3.27, 5.05, 8.63], "Si109": [5.71, 8.76, 1.49], "Cl110": [11.46, 5.09, 3.51]}}, "gap_in_hse06_ev": 4.71, "gap_in_r2scan_ev": 3.81, "levels": [{"charges": "+2/+1", "above_valence_edge_in_hse06_ev": 2.46, "below_conduction_edge_in_hse06_ev": 2.25, "above_valence_edge_in_r2scan_ev": 1.8, "notes_on_hse06": ["Here the spin changes on the atoms beside the Cl, and hardly on the Cl itself."]}, {"charges": "+1/0", "above_valence_edge_in_hse06_ev": 1.6, "below_conduction_edge_in_hse06_ev": 3.11, "above_valence_edge_in_r2scan_ev": 1.12, "notes_on_hse06": ["Here the spin changes on the atoms beside the Cl, and hardly on the Cl itself."]}, {"charges": "0/−1", "above_valence_edge_in_hse06_ev": 4.0, "below_conduction_edge_in_hse06_ev": 0.71, "above_valence_edge_in_r2scan_ev": 3.29, "notes_on_hse06": ["Here the spin changes on the atoms beside the Cl, and hardly on the Cl itself."]}, {"charges": "+2/0", "above_valence_edge_in_hse06_ev": 2.03, "below_conduction_edge_in_hse06_ev": 2.68, "above_valence_edge_in_r2scan_ev": 1.46}], "vertical_levels": [{"from_charge": "+1", "to_charge": "+2", "above_valence_edge_in_hse06_ev": 0.4, "below_conduction_edge_in_hse06_ev": 4.31}, {"from_charge": "+1", "to_charge": "0", "above_valence_edge_in_hse06_ev": 4.08, "below_conduction_edge_in_hse06_ev": 0.63}, {"from_charge": "−1", "to_charge": "0", "above_valence_edge_in_hse06_ev": 1.72, "below_conduction_edge_in_hse06_ev": 2.99}], "u_by_charge_in_hse06_ev": {"+1": -0.86, "0": 2.4}, "states_in_hse06": [{"charge": "+2", "unpaired_electrons": 0, "lowest_of_the_charges_tried_at_fermi_levels": "below 2.03 eV", "formation_energy_in_hse06_ev": -0.39, "formation_energy_in_r2scan_ev": 0.82, "correction_included_in_hse06_ev": 1.22, "bonds_of_the_added_Cl": "Si at 2.15, Si at 2.16 Å", "unpaired_electrons_tried_in_either_method": [0], "starts": {"HSE06": 1, "r²SCAN": 8}, "largest_force_ev_per_angstrom": 0.048, "relaxed_positions_of_atoms_that_moved_over_0.15_angstrom": {"N3": [2.31, 6.57, 1.9], "N16": [9.01, 4.53, 5.61], "N26": [-0.04, 8.04, 8.02], "N35": [-0.31, 5.64, 0.9], "O55": [0.56, 7.31, 10.3], "O56": [11.38, 8.1, 2.28], "O57": [0.25, 3.42, 6.08], "O58": [11.08, 6.31, 6.2], "O59": [10.73, 8.55, 4.95], "O62": [9.54, 10.0, 8.83], "Si69": [0.65, 3.22, 2.84], "Si71": [10.62, 4.92, 5.59], "Si79": [3.2, 8.02, 2.22], "Si81": [10.46, 8.9, 3.4], "Si83": [8.33, 3.56, 6.93], "Si88": [0.74, 6.86, 1.27], "Si91": [10.88, 2.32, 6.47], "Si105": [10.44, 8.68, 9.38], "Cl110": [11.3, 5.3, 3.59]}}, {"charge": "+1", "unpaired_electrons": 1, "carriers": "on or beside the defect", "formation_energy_in_hse06_ev": 2.07, "formation_energy_in_r2scan_ev": 2.62, "correction_included_in_hse06_ev": 0.37, "bonds_of_the_added_Cl": "Si at 2.04 Å", "atoms_with_most_spin": [{"atom": "Si69", "spin": 0.58, "from_the_added_atom_angstrom": 2.7, "bonds": "O at 1.65, N at 1.74, N at 1.76 Å"}, {"atom": "Cl110", "spin": 0.12}], "unpaired_electrons_tried_in_either_method": [1], "starts": {"HSE06": 1, "r²SCAN": 16}, "largest_force_ev_per_angstrom": 0.041, "relaxed_positions_of_atoms_that_moved_over_0.15_angstrom": {"N3": [2.31, 6.57, 1.91], "N5": [10.91, 9.82, 0.19], "N16": [8.95, 4.58, 5.62], "N26": [-0.05, 8.08, 8.03], "N35": [-0.3, 5.66, 0.89], "N36": [4.3, 8.17, 0.88], "O45": [0.72, 1.75, 3.73], "O55": [0.59, 7.32, 10.3], "O56": [11.42, 8.19, 2.22], "O57": [0.18, 3.49, 5.9], "O58": [11.03, 6.29, 6.33], "O59": [10.71, 8.55, 4.97], "O60": [1.35, 10.56, 4.86], "O62": [9.51, 10.03, 8.82], "Si69": [0.7, 3.23, 2.98], "Si71": [10.55, 5.03, 5.46], "Si75": [9.67, 10.87, 10.19], "Si79": [3.21, 8.02, 2.21], "Si81": [10.46, 8.88, 3.41], "Si83": [8.32, 3.6, 6.93], "Si88": [0.76, 6.87, 1.27], "Si105": [10.42, 8.71, 9.37], "Cl110": [10.8, 5.74, 3.56]}}, {"charge": "0", "unpaired_electrons": 0, "carriers": "on or beside the defect", "lowest_of_the_charges_tried_at_fermi_levels": "above 2.03 eV and below 4.00 eV", "formation_energy_in_hse06_ev": 3.67, "formation_energy_in_r2scan_ev": 3.74, "bonds_of_the_added_Cl": "Si at 2.10 Å", "shortest_new_or_shortened_unbridged_contacts_between_the_films_cations": ["Si71–Si91 at 2.36 Å"], "other_minima": [{"uncorrected_energy_over_this_in_hse06_ev": 0.33, "unpaired_electrons": 0}], "unpaired_electrons_tried_in_either_method": [0, 2], "starts": {"HSE06": 2, "r²SCAN": 26}, "largest_force_ev_per_angstrom": 0.009, "relaxed_positions_of_atoms_that_moved_over_0.15_angstrom": {"N2": [7.88, 6.61, 4.03], "N3": [2.32, 6.58, 1.95], "N5": [11.0, 9.87, 0.06], "N19": [2.25, 9.49, 2.11], "N30": [10.26, 1.36, 9.99], "N35": [-0.32, 5.71, 0.88], "N36": [4.3, 8.19, 0.86], "O45": [0.7, 1.79, 3.79], "O52": [2.31, 8.7, 9.25], "O55": [0.72, 7.28, 10.3], "O56": [11.51, 8.43, 2.0], "O57": [0.27, 4.24, 4.23], "O58": [11.11, 6.18, 6.15], "O59": [10.72, 8.73, 5.08], "O62": [9.51, 10.1, 8.75], "Si67": [10.46, 7.68, 6.38], "Si69": [0.65, 3.23, 3.04], "Si71": [10.75, 4.73, 5.45], "Si75": [9.71, 10.9, 10.16], "Si79": [3.22, 8.04, 2.21], "Si81": [10.45, 8.71, 3.44], "Si85": [1.38, 7.47, 8.79], "Si88": [0.8, 6.89, 1.24], "Si105": [10.41, 8.76, 9.27], "Cl110": [10.52, 6.61, 3.42]}}, {"charge": "−1", "unpaired_electrons": 1, "carriers": "on or beside the defect", "lowest_of_the_charges_tried_at_fermi_levels": "above 4.00 eV", "formation_energy_in_hse06_ev": 7.68, "formation_energy_in_r2scan_ev": 7.03, "correction_included_in_hse06_ev": 0.1, "bonds_of_the_added_Cl": "Si at 2.06 Å", "shortest_new_or_shortened_unbridged_contacts_between_the_films_cations": ["Si71–Si91 at 2.35 Å"], "atoms_with_most_spin": [{"atom": "Si81", "spin": 0.56, "from_the_added_atom_angstrom": 2.1, "bonds": "O at 1.66, N at 1.80, Cl at 2.06 Å"}, {"atom": "N14", "spin": 0.11, "from_the_added_atom_angstrom": 4.3, "bonds": "Si at 1.72, Si at 1.77, Si at 1.82 Å"}], "other_minima": [{"uncorrected_energy_over_this_in_hse06_ev": 0.29, "unpaired_electrons": 1}], "unpaired_electrons_tried_in_either_method": [1], "starts": {"HSE06": 2, "r²SCAN": 24}, "largest_force_ev_per_angstrom": 0.023, "relaxed_positions_of_atoms_that_moved_over_0.15_angstrom": {"N1": [8.93, 9.09, 2.96], "N2": [7.94, 6.62, 4.07], "N3": [2.36, 6.56, 1.98], "N5": [11.03, 9.9, -0.04], "N11": [8.63, 7.46, 6.76], "N14": [10.81, 10.87, 2.66], "N19": [2.27, 9.49, 2.12], "N26": [-0.08, 7.92, 8.08], "N30": [10.24, 1.39, 9.99], "N35": [-0.3, 5.69, 0.93], "N36": [4.31, 8.17, 0.88], "N38": [1.05, 0.53, 1.3], "O45": [0.81, 1.83, 3.79], "O47": [6.7, 6.7, 8.49], "O52": [2.29, 8.72, 9.25], "O55": [0.89, 7.09, 10.28], "O56": [11.52, 8.42, 1.77], "O57": [0.27, 4.23, 4.22], "O58": [11.08, 6.09, 6.25], "O59": [10.44, 8.71, 5.39], "O62": [9.45, 10.13, 8.72], "O65": [6.5, 7.71, 2.32], "Si67": [10.36, 7.56, 6.54], "Si69": [0.68, 3.25, 3.02], "Si71": [10.75, 4.69, 5.44], "Si75": [9.7, 10.92, 10.13], "Si79": [3.22, 8.04, 2.23], "Si81": [10.51, 8.72, 3.74], "Si85": [1.39, 7.45, 8.81], "Si88": [0.84, 6.87, 1.23], "Si104": [0.58, 9.81, 1.61], "Si105": [10.33, 8.8, 9.25], "Cl110": [10.68, 6.68, 3.51]}}], "notes_on_the_results": {"warnings": ["In Si₃N₄, in both HSE06 and r²SCAN, a longer search lowered a few sites of defects in place of N by 2 eV or more, as the network rebonded about them, so these formation energies are the least settled."]}}